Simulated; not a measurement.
{"formula": "NaFeO2", "space_group": "Pna2_1", "property": "the formation energy and the cohesive energy", "method": {"name": "the RPA on formation and cohesion, starting from the crystal as relaxed in r²SCAN+U (U = 2.5 eV on Fe)", "program": "VASP 6.6.1", "as_run": ["VASP calculated the energy by the RPA, with exact exchange, on r²SCAN's orbitals, for the structure that r²SCAN+U relaxed, and moved no atom."], "by_quantity": ["formation energy: RPA; from ferromagnetic bcc Fe and O₂ molecules", "cohesive energy: RPA"], "in_general": "Exact exchange plus correlation in the random-phase approximation (RPA), on r²SCAN's orbitals, for the relaxed crystal, its elements and most free atoms, without vibrations. It takes metals and magnets. In our tests it missed 41 measured formation enthalpies by 0.05 eV per atom on average, and r²SCAN by 0.07. Twelve light insulators' cohesive energies were 0.1 to 0.4 eV per atom below the measurements in Goldzak et al. (2022). VASP gives the exchange and correlation energies. In a second check, our DFT code repeats them for the crystal and most elements, but no free atom. Our own scripts combine and extrapolate runs with several cutoffs, k-meshes, boxes and frozen cores.", "caveats": ["In our tests on six magnetic compounds with O, S or F and no f element, VASP's RPA missed the measured formation enthalpies by 0.05 eV per atom on average (r²SCAN by 0.08), and bound NiO 0.12 too weakly.", "The error is judged from the changes with the k-mesh and from tests against a second program. The cohesive energy's error also has an allowance for the free atoms, which is largest, and partly a guess, for an open d shell. Both errors leave out the RPA's own error.", "The RPA's orbitals, r²SCAN's and not PBEsol's, were chosen here partly because they matched measured energies and volumes slightly better, in tests that may have included this crystal.", "In our tests on seven salts of Na, the RPA's formation energies on r²SCAN's orbitals were lower in VASP than in a second program, by 0.02 to 0.04 eV per atom."]}, "notes": ["VASP calculated the energy by the RPA, with exact exchange, on r²SCAN's orbitals, for the structure that r²SCAN+U relaxed, and moved no atom.", "In our tests on six magnetic compounds with O, S or F and no f element, VASP's RPA missed the measured formation enthalpies by 0.05 eV per atom on average (r²SCAN by 0.08), and bound NiO 0.12 too weakly. Our DFT code's RPA bound NiO and MnO 0.03 and 0.09 more weakly than VASP's did, so a formation energy's error allows 0.03 eV for each μB.", "The error is judged from the changes with the k-mesh and from tests against a second program. The cohesive energy's error also has an allowance for the free atoms, which is largest, and partly a guess, for an open d shell. Both errors leave out the RPA's own error. The calculations went as far as 27 k-points for NaFeO₂, with reduced cutoffs on the finest mesh."], "caution": "Some of these results are doubtful; see the notes after them.", "structure": {"cell": {"a": 5.693, "b": 7.106, "c": 5.373}, "sites": [["Na", "4a", 0.0765, 0.1223, 0], ["Fe", "4a", 0.0691, 0.6268, 0.0135], ["O", "4a", 0.0452, 0.5897, 0.3575], ["O", "4a", 0.1129, 0.1611, 0.4316]], "relaxed_in": "r²SCAN+U (U = 2.5 eV on Fe)", "starting_structure": "a measured one from the Crystallography Open Database"}, "values": {"formation_energy_by_the_RPA_in_eV_per_atom": "-1.8 (from ferromagnetic bcc Fe and O₂ molecules)", "cohesive_energy_by_the_RPA_in_eV_per_atom": 4.33}, "notes_on_the_results": {"notes": ["Formation energy by the RPA: −1.80 ± 0.05 eV per atom, from bcc Na (space group Im-3m), ferromagnetic bcc Fe (space group Im-3m) and O₂ molecules, whose energies were found beforehand. In our tests on seven salts of Na, the RPA's formation energies on these orbitals were 0.02 to 0.04 eV per atom lower in VASP than in our DFT code, or 0.04 to 0.09 eV for each Na atom. r²SCAN makes the moments of metallic Fe too large, so the magnetic part of its energy is the RPA's on PBEsol's orbitals, which in VASP raises the metal's energy by 0.03 eV for each Fe atom. Solid Na and Fe are as r²SCAN+rVV10 relaxed them.", "r²SCAN+U itself gives a formation energy of −1.797 eV per atom, from Fe's fitted energy and O₂'s fitted energy.", "Cohesive energy by the RPA: 4.33 ± 0.16 eV per atom, from free atoms, without zero-point motion. For comparison, it gives 1.00 for bcc Na, 4.2 ± 0.6 for ferromagnetic bcc Fe and 2.46 for O₂ molecules, in eV per atom.", "On the same structure as the RPA, exact exchange alone gives 2.3 eV per atom.", "NaFeO₂ was run with spin, in the magnetic order that it was relaxed in, and r²SCAN's orbitals give it up to 3.9 μB on an atom."], "on_the_method": {"caveats": ["Formation energy by the RPA: −1.80 ± 0.05 eV per atom, from bcc Na (space group Im-3m), ferromagnetic bcc Fe (space group Im-3m) and O₂ molecules, whose energies were found beforehand. In our tests on seven salts of Na, the RPA's formation energies on these orbitals were 0.02 to 0.04 eV per atom lower in VASP than in our DFT code, or 0.04 to 0.09 eV for each Na atom."], "uncertainty_of_the_calculation": {"formation energy": "0.05 eV per atom", "cohesive energy": "0.16 eV per atom"}}}, "run_times": {"this_calculation": ["Choice of k-meshes: 1 s on 4 vCPUs (AMD EPYC).", "VASP, r²SCAN ground state, 2 runs (16 atoms, spin-polarised): 95 s (4 k-points) and 50 min (6×6×6 k-mesh) on 16 vCPUs (AMD EPYC).", "VASP, RPA@r²SCAN total energy with its ground state (16 atoms, 4 k-points, 540 eV cutoff, all bands, 360 eV response cutoff, spin-polarised): 6.1 h on 32 vCPUs (AMD EPYC).", "VASP, RPA@r²SCAN total energy at reduced cutoffs with its ground state, 3 runs (16 atoms, 400 eV cutoff, bands to 220 eV, 150 eV response cutoff, spin-polarised): from 7.5 min (4 k-points) to 1.7 h (3×3×3 k-mesh) on 32 vCPUs (AMD EPYC), summing to 2.8 h.", "Together these used 300 vCPU-hours."]}}